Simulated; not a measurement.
{"material": "amorphous Zn₆₅In₂₅Sn₁₀ oxide", "family": "amorphous oxide semiconductors", "design": {"base": "Zn", "second": "In", "second_percent": 25, "third": "Sn", "third_percent": 10, "fourth": null, "fourth_percent": 0}, "nominal_atomic_percent": {"In": 11.24, "O": 55.06, "Sn": 4.49, "Zn": 29.21}, "method": "One cell of this glass, which learned potentials quenched from the melt and DFT then relaxed. One cell's values scatter about the glass's. Springs kept the hot anions from pairing. So fast a quench leaves more disorder than a real glass has, and the composition may really crystallise or unmix. VASP then calculated the cells in r²SCAN+rVV10 at one k-point, without spin. A cell counts as relaxed if no force is over 0.15 eV/Å. A learned potential proposes how the ions follow a strain or a field, and directions in which it slides are pinned. That can leave one cell's modulus a fifth too high. The moduli are Voigt's averages, an upper bound. Neighbours are counted within 1.32 times the cation's usual distance to its three nearest anions, and their means are over the cations. The mean bond length averages each kind of bond's median. The formation energy is from the elements' crystals and molecules, whose runs had their own cutoff and k-meshes, with no correction. The electrons' responses are plain r²SCAN's. ε∞ is from our DFT code, by perturbation theory on a 3×3×3 mesh, with the cells as VASP had relaxed them. The ions' part of κ is VASP's, with Born charges from a finite field at one k-point. The spectrum is VASP's, of independent electrons on a 3×3×3 mesh, with the empty bands raised by HSE06's shift. Tauc's line is fitted where α is 30,000 to 200,000 per cm, and no gap is given where it ends well below the cells' lowest transitions. The index is at 633 nm, from our DFT code's ε∞, with that spectrum's dispersion.", "check_against_measurements": {"summary": "Against measurements on dense films and bulk glasses of oxides and oxynitrides, this method's mean error, and its root-mean-square error in a change, were: density 1% low and 5% (45 cases); Young's modulus 18% low and 21% (29 cases); index 1% high and 3% (34 cases); dielectric constant κ 3% low and 37% (76 cases); Tauc gap 13% low and 23% (31 cases, and 1 with no value). Over amorphous materials of all sorts, they were 1% high and 2% for 50 bond lengths, and 1% high and 13% for 53 coordination numbers. No formation energy or thermal conductivity was compared. Those cases had ε∞ from VASP's finite field at one k-point, so the index and κ with our DFT code's ε∞ haven't been compared with measurements.", "properties": {"density": {"bar": "met", "least_change_taken_as_resolved": "12%"}, "Young's modulus": {"bar": "missed, with an error in a change of 21% (23% among films), against a bar of 11% and 64% for predicting no change", "least_change_taken_as_resolved": "26%"}, "refractive index": {"bar": "missed, with an error in a change of 4.1% among films, against a bar of 3.5% and 19% for predicting no change", "least_change_taken_as_resolved": "7%"}, "dielectric constant κ": {"bar": "missed, with an error in a change of 37% (45% among films), against a bar of 15% and 90% for predicting no change", "least_change_taken_as_resolved": "57%"}, "mean bond length": {"bar": "missed, with an error in a change of 2.7% among films, against a bar of 2% and 22% for predicting no change", "least_change_taken_as_resolved": "4%"}, "mean coordination number": {"bar": "missed, with an error in a change of 13% (15% among films), against a bar of 10% and 69% for predicting no change", "least_change_taken_as_resolved": "17%"}}}, "atoms_in_the_cell": {"In": 10, "O": 53, "Sn": 5, "Zn": 28}, "density_g_per_cm3": 6.152, "youngs_modulus_gpa": 100.215, "mean_coordination": 4.674, "mean_bond_length_angstrom": 2.041, "formation_energy_ev_per_atom": -1.643, "static_dielectric_constant": 13.799, "refractive_index": 2.231, "bulk_modulus_gpa": 113.382, "shear_modulus_gpa": 37.043, "electronic_dielectric_constant": 4.494, "hse06_gap_between_levels_at_gamma_ev": 2.081, "failures": [], "structure_from_the_learned_potential": {"cubic_cell_side_angstrom": 10.617, "positions_angstrom": {"In": [[4.953, 6.245, 1.676], [7.376, 0.787, 3.082], [5.39, 2.189, 0.341], [3.55, 3.083, 2.903], [5.446, 4.977, 8.848], [7.909, 4.104, 2.073], [8.181, 0.595, 10.409], [3.357, 7.64, 9.814], [0.199, 0.617, 8.112], [8.73, 3.884, 9.648]], "O": [[2.682, 9.357, 5.854], [0.834, 4.309, 4.702], [5.621, 10.44, 3.951], [8.785, 0.039, 1.701], [5.415, 8.226, 2.204], [10.383, 9.493, 6.747], [2.934, 3.385, 6.836], [1.956, 4.072, 2.093], [5.05, 3.519, 4.551], [7.41, 4.53, 8.23], [5.619, 6.55, 10.202], [0.892, 0.192, 0.617], [2.31, 0.564, 8.533], [7.823, 2.72, 3.614], [9.517, 10.032, 9.22], [7.396, 8.874, 10.542], [1.36, 8.03, 9.05], [7.045, 8.995, 6.969], [0.329, 10.117, 3.738], [3.794, 5.961, 3.734], [2.168, 2.82, 10.181], [5.149, 7.683, 5.111], [3.697, 1.315, 1.615], [4.981, 5.772, 6.888], [10.116, 2.553, 1.882], [6.505, 5.563, 2.972], [9.708, 2.072, 9.466], [0.071, 1.824, 6.477], [9.51, 5.329, 2.846], [8.343, 5.447, 0.39], [6.155, 0.513, 1.409], [7.374, 5.274, 5.451], [4.881, 0.812, 6.732], [10.509, 5.28, 7.249], [8.191, 8.244, 3.418], [8.254, 0.005, 4.839], [10.314, 8.05, 1.206], [3.923, 9.585, 0.181], [8.878, 7.059, 8.604], [0.482, 5.199, 10.38], [3.252, 5.472, 9.113], [9.399, 7.133, 5.526], [4.48, 8.657, 8.35], [1.214, 7.281, 3.978], [4.504, 4.065, 1.155], [2.912, 9.254, 3.117], [4.891, 2.958, 9.012], [7.359, 1.944, 6.51], [7.439, 2.804, 0.439], [2.196, 6.774, 6.321], [6.349, 0.708, 9.428], [2.963, 6.591, 0.948], [2.662, 1.844, 4.44]], "Sn": [[3.113, 7.73, 4.553], [2.439, 4.718, 0.27], [4.554, 10.047, 2.122], [5.437, 5.542, 4.822], [0.449, 6.058, 5.452]], "Zn": [[5.724, 9.488, 9.769], [7.124, 3.34, 5.275], [6.38, 8.572, 3.876], [8.327, 6.392, 3.978], [0.259, 9.151, 10.329], [9.546, 9.106, 4.863], [6.134, 1.867, 7.936], [0.153, 6.384, 8.838], [4.158, 2.223, 5.712], [6.509, 10.555, 5.93], [8.381, 8.715, 1.577], [1.373, 8.515, 7.125], [2.998, 2.471, 8.498], [5.607, 7.757, 7.048], [0.258, 3.911, 2.956], [2.661, 0.502, 10.601], [10.088, 6.136, 1.15], [3.019, 5.267, 7.182], [0.923, 8.604, 2.587], [8.771, 8.826, 7.785], [9.068, 1.404, 5.769], [10.495, 0.707, 2.335], [1.417, 2.866, 5.733], [3.621, 10.163, 7.422], [8.504, 5.802, 7.08], [0.474, 2.249, 0.266], [2.064, 0.019, 4.447], [7.555, 7.008, 10.041]]}}, "structure_relaxed_by_dft": {"cubic_cell_side_angstrom": 10.606, "positions_angstrom": {"In": [[4.946, 6.236, 1.672], [7.364, 0.771, 3.093], [5.385, 2.192, 0.338], [3.549, 3.081, 2.894], [5.437, 4.969, 8.839], [7.899, 4.093, 2.071], [8.177, 0.607, 10.403], [3.361, 7.634, 9.807], [0.192, 0.629, 8.108], [8.743, 3.901, 9.637]], "O": [[2.687, 9.349, 5.84], [0.835, 4.304, 4.701], [5.595, 10.421, 3.952], [8.77, 0.039, 1.705], [5.4, 8.214, 2.201], [10.377, 9.494, 6.749], [2.953, 3.385, 6.822], [1.948, 4.056, 2.087], [5.055, 3.506, 4.533], [7.399, 4.52, 8.228], [5.594, 6.551, 10.182], [0.888, 0.196, 0.621], [2.303, 0.568, 8.517], [7.822, 2.706, 3.613], [9.508, 10.032, 9.222], [7.382, 8.872, 10.531], [1.365, 8.019, 9.041], [7.022, 8.986, 7.01], [0.323, 10.111, 3.745], [3.784, 5.944, 3.724], [2.173, 2.817, 10.167], [5.145, 7.662, 5.105], [3.688, 1.317, 1.606], [4.974, 5.754, 6.881], [10.09, 2.552, 1.868], [6.499, 5.555, 2.97], [9.699, 2.083, 9.44], [0.086, 1.822, 6.466], [9.492, 5.318, 2.854], [8.324, 5.45, 0.397], [6.145, 0.528, 1.419], [7.366, 5.267, 5.452], [4.889, 0.817, 6.738], [10.509, 5.275, 7.243], [8.183, 8.235, 3.408], [8.232, 10.593, 4.845], [10.306, 8.043, 1.207], [3.922, 9.578, 0.168], [8.872, 7.045, 8.597], [0.46, 5.176, 10.371], [3.239, 5.469, 9.108], [9.387, 7.133, 5.529], [4.461, 8.637, 8.33], [1.209, 7.27, 3.965], [4.507, 4.069, 1.152], [2.899, 9.239, 3.102], [4.888, 2.956, 9.005], [7.381, 1.942, 6.518], [7.435, 2.807, 0.428], [2.197, 6.773, 6.304], [6.344, 0.712, 9.422], [2.949, 6.589, 0.952], [2.672, 1.843, 4.428]], "Sn": [[3.112, 7.722, 4.542], [2.423, 4.717, 0.27], [4.543, 10.037, 2.107], [5.427, 5.527, 4.82], [0.445, 6.056, 5.439]], "Zn": [[5.727, 9.476, 9.712], [7.14, 3.334, 5.279], [6.372, 8.557, 3.869], [8.307, 6.385, 3.976], [0.264, 9.139, 10.317], [9.538, 9.09, 4.859], [6.144, 1.879, 7.93], [0.161, 6.385, 8.833], [4.172, 2.216, 5.702], [6.501, 10.534, 5.94], [8.373, 8.704, 1.57], [1.38, 8.509, 7.116], [2.997, 2.469, 8.482], [5.599, 7.727, 7.042], [0.253, 3.899, 2.96], [2.66, 0.508, 10.584], [10.066, 6.135, 1.159], [2.996, 5.266, 7.183], [0.929, 8.603, 2.579], [8.766, 8.823, 7.788], [9.08, 1.385, 5.745], [10.479, 0.708, 2.34], [1.436, 2.861, 5.725], [3.623, 10.156, 7.41], [8.487, 5.798, 7.073], [0.477, 2.25, 0.26], [2.062, 0.022, 4.445], [7.537, 7.01, 10.03]]}}, "run_times": ["r²SCAN response to a field in our DFT code, 4 runs (96 to 102 atoms): 27 to 38 s each on one H100."]}